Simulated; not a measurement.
{"formula": "La2Co3ZnGe4", "space_group": "P-4m2", "property": "relaxed structure and formation energy", "method": {"name": "r²SCAN", "program": "dft", "known_error": "On magnetic metals in our tests, it missed measured formation enthalpies by 0.08 eV per atom and volumes by 2% on average. Its competing phases and elements may have used any of our builds. Put on one zero, their energies agreed within 0.13 meV per atom in nine of ten, but about one magnetic run in fifty ended in another state."}, "notes": ["A learned potential took the relaxation's first steps, and DFT finished it. No distortion of lower symmetry was looked for, except any that an order of spins or orbitals brings, so the crystal may be unstable against one.", "The hull is built from a list of measured and predicted phases of these elements, in the same method. Most of those were relaxed by a learned potential and then loosely by DFT, which in a few left the potential's cell as it was.", "In our tests the cohesive energies of 22 transition metals missed by 0.4 eV per atom on average, and a compound carries its elements' errors in proportion.", "The states at the Fermi level are averaged over about 0.1 eV.", "A label such as Co1 counts that element's sites, in the structure's order.", "Our list of phases has no other structure of this formula, so none was compared.", "r²SCAN puts the magnetic metals Cr, Fe and Co too low in energy beside many of their compounds, so one that has been made can seem unstable, most of all where that element is among its competing phases. In our tests, the formation energies of CoSb, Co₂P, Zr₂Co, HfCo₂, FeGe, FeSi and Cr₃Si lay about 0.1 to 0.2 eV per atom above measured ones, but those of Pt's alloys with Cr or Fe (CrPt₃, FePt, FePt₃ and Fe₃Pt) lay about as far below.", "r²SCAN can give a metal moments that are too large, or that the real one lacks, and can choose the wrong order."], "structure": {"cell": {"a": 4.214, "c": 9.966}, "sites": [["La", "2g", 0, 0.5, 0.258], ["Co", "1a", 0, 0, 0], ["Co", "2g", 0, 0.5, 0.6147], ["Zn", "1b", 0.5, 0.5, 0], ["Ge", "1c", 0.5, 0.5, 0.5], ["Ge", "1d", 0, 0, 0.5], ["Ge", "2g", 0, 0.5, 0.8532]], "relaxed_in": "r²SCAN", "before_relaxation": {"source": "a calculated one from the Alexandria database", "space_group": "P-4m2", "cell": {"a": 4.215, "c": 9.974}, "sites": [["La", "2g", 0, 0.5, 0.258], ["Co", "1a", 0, 0, 0], ["Co", "2g", 0, 0.5, 0.6186], ["Zn", "1b", 0.5, 0.5, 0], ["Ge", "1c", 0.5, 0.5, 0.5], ["Ge", "1d", 0, 0, 0.5], ["Ge", "2g", 0, 0.5, 0.8576]]}}, "values": {"formation_energy_eV_per_atom": -0.494, "energy_above_hull_meV_per_atom": 49, "cohesive_energy_eV_per_atom": 4.4, "band_gap_eV": 0.0, "states_at_fermi_level_per_eV_per_atom": 0.62, "unenhanced_sommerfeld_coefficient_mJ_per_K2_per_mol_of_atoms": 1.45, "density_g_per_cm3": 7.61, "volume_Å3_per_atom": 17.7, "magnetic_order": "antiferromagnetic", "kind_of_order_is_decided_in_this_method": true, "net_moment_μB_per_formula_unit": 0.0, "dimensions_of_bonding": 3, "is_polar": false, "nearest_neighbours_Å": {"Co–Ge": 2.38, "Zn–Ge": 2.57, "La–Ge": 3.18}, "neighbours": {"La": "8 Ge (4 at 3.18 and 4 at 3.20 Å), 6 Co (4 at 3.24 and 2 at 3.32 Å) and 2 Zn at 3.32 Å", "Co1": "4 Ge at 2.57 Å, 4 Zn at 2.98 Å and 4 La at 3.32 Å", "Co2": "5 Ge (1 at 2.38 and 4 at 2.40 Å) and 4 La at 3.24 Å", "Zn": "4 Ge at 2.57 Å, 4 Co at 2.98 Å and 4 La at 3.32 Å", "Ge1 and Ge2": "4 Co at 2.40 Å, 4 Ge at 2.98 Å and 4 La at 3.20 Å", "Ge3": "3 Co (1 at 2.38 and 2 at 2.57 Å), 2 Zn at 2.57 Å and 4 La at 3.18 Å"}, "shortest_distances_of_other_pairs_Å": {"Co–Co": 3.76}, "lowest_mixture_of_other_formulas": [{"formula": "LaCo2Ge2", "space_group": "I4/mmm", "share_of_atoms": 0.667, "formation_energy_eV_per_atom": -0.537, "structure_is_from": "the Materials Project"}, {"formula": "La2Zn6Ge3", "space_group": "P-62m", "share_of_atoms": 0.183, "formation_energy_eV_per_atom": -0.513, "structure_is_from": "the Materials Project"}, {"formula": "LaCoGe3", "space_group": "I4mm", "share_of_atoms": 0.083, "formation_energy_eV_per_atom": -0.569, "structure_is_from": "the Materials Project"}, {"formula": "LaCoGe2", "space_group": "Cmcm", "share_of_atoms": 0.067, "formation_energy_eV_per_atom": -0.655, "structure_is_from": "the Materials Project"}], "energy_above_that_mixture_meV_per_atom": 49}, "notes_on_the_results": {"notes": ["The formation energy is relative to double hcp La, ferromagnetic fcc Co (lower in r²SCAN than its usual form), hcp Zn and diamond Ge."]}, "run_times": {"relaxation_and_ground_state": ["The learned potential PET-OMat, first guess at the structure, which DFT may not use (10 atoms): 7 s on 4 vCPUs (AMD EPYC).", "r²SCAN single point, 4 runs (10 atoms): from 20 s (256 k-points, light settings) to 65 s (486 k-points, spin-polarised) on 4 vCPUs (AMD EPYC), summing to 2.2 min.", "r²SCAN single point, 6 runs (20 atoms, spin-polarised): from 21 s to 66 s (both of those: 128 k-points, light settings) on 16 vCPUs (AMD EPYC), summing to 4.2 min.", "r²SCAN relaxation (10 atoms, 256 k-points, spin-polarised, 6 steps): 33 s on 16 vCPUs (AMD EPYC).", "r²SCAN single point with band energies (20 atoms, 243 k-points, bands at 65 k-points, spin-polarised): 85 s on 16 vCPUs (AMD EPYC).", "Together these used 1.8 vCPU-hours."]}}